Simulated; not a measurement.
{"material": "amorphous SiO₂/largely crystalline HfO₂ with an oxide layer of 50% La and 50% Sm", "family": "dipole layers between amorphous silica and largely crystalline hafnia", "design": {"dopant": "La", "codopant": "Sm", "share": 50}, "added_cations_1e14_per_cm2": {"La": 3.63, "Sm": 3.63}, "method": "Learned potentials made this structure. NEP89 quenched the two films, and PET-MAD relaxed them, and then, with every mass set to 25 u, melted the middle of the stack at 5000 K, held it at 3200 K for 4.5 ps, cooled it to 1400 K in 9 ps and then to 100 K, and relaxed it. r²SCAN in our DFT code at 500 eV (PAW, Γ point, dipole correction) then relaxed it for up to 12 steps, towards 0.12 eV/Å. Atoms tagged 0 stayed where the potentials put them, and those tagged 2 moved as one body. The undoped stacks' and crystalline oxides' values were calculated beforehand in our DFT code, with the same PAW files. A threshold shift is the vacuum step of a blank, which is the same stack with a layer of HfO₂, less this stack's. The learned potential is poor for open 4f shells, so it melted Y in place of Sm, and only the DFT relaxation tells the two apart. There Sm is trivalent, with its 4f electrons held in the core, so their levels are left out of the gap.", "check_against_measurements": "This method missed its check: for six elements, differences between mean shifts were 0.32 V off, where 0.25 was allowed and predicting no change gives 0.44. That supports a large change's direction, and not its size. The other quantities are unchecked. No measured shift was compared for Sm.", "limits": "There is no silicon channel, gate metal or fixed charge, and the layer was put at the interface by hand. The potentials have no explicit long-range electrostatics. PET-MAD's energies favour large dipoles more than r²SCAN's do, so it probably exaggerates differences between layers. The slab's free faces can set its gap. The melt's height is fixed by an assumed volume for each oxide, which the added thickness mostly repeats.", "note": "This is one small glass. Its step scatters from glass to glass by 0.6 to 1.2 V, depending on the layer, so only the mean of many is a prediction. A state's shares are as our DFT code divides it among the atoms, and another division would give other shares.", "caution": "Some of these results are doubtful; see the notes after them.", "zero_of_the_shifts": "The blank only adds HfO₂ to HfO₂, which should shift nothing, yet its vacuum step lies 0.26 ± 0.05 V from that of the stack with no layer, for an unknown cause. So the zero of these shifts is unsure by about that much, and those from the blank were mostly more negative than the measured ones.", "threshold_shift_of_all_cells_V": {"mean": -0.546, "standard_error": 0.072, "cells": 128, "mean_from_the_stack_with_no_layer": -0.282}, "r2SCAN": {"vacuum_step_hafnia_less_silica_eV": -0.331, "slab_gap_eV": 3.98, "highest_filled_state_shares": {"O": 0.89, "Si": 0.0, "Hf": 0.02, "La": 0.08, "Sm": 0.02}, "lowest_empty_state_shares": {"O": 0.67, "Si": 0.26, "Hf": 0.02, "La": 0.04, "Sm": 0.01}, "threshold_shift_V": -1.491, "largest_force_left_eV_per_angstrom": 0.087, "dopants": {"La": {"effective_coordination_number": 4.34, "oxygen_bond_angstrom": 2.339, "share_of_its_oxygens_on_Si": 0.2, "share_of_its_oxygens_on_Hf": 0.6}, "Sm": {"effective_coordination_number": 5.72, "oxygen_bond_angstrom": 2.338, "share_of_its_oxygens_on_Si": 0.21, "share_of_its_oxygens_on_Hf": 0.63}}, "Si_O_Si_bridges": 44, "oxygens_on_one_Si": 8, "O_O_bonds": 0}, "structure_from_the_learned_potentials": {"cell_angstrom": [10.5, 10.5, 29.0], "elements": "O O Si O O O O O O Si Si Si Si O O Si O Si O O O Si Si O O Si O O Si O O O O Si O Si Si O O Si O O O O O O O O Si O O O Si O O O O Si Si Si Si O Si Si O O O O O Si O O Hf O O Hf O Hf Hf O O O Hf Hf O O Hf O Hf O Hf O O O Hf O Hf O O O O O Hf O O O O O O O O O O O O O O O O Hf O O Hf Hf O O O Hf O O Hf Hf O O O Hf O O Hf Hf O Hf Hf Hf O O La O La Sm La O O O O O Sm O O Sm O La O Sm", "tags": "11001001010010001110111011101010100111100110100101100101011000010011101021212121212121112222221211111221222211121111211111121122221122221221212211111111111111111111", "positions_angstrom": [[2.268, 0.783, 14.0], [4.516, 8.207, 9.679], [0.344, 5.976, 5.945], [9.718, 9.804, 5.133], [5.397, 6.973, 15.979], [4.152, 6.838, 7.631], [7.251, 0.693, 5.017], [8.99, 4.409, 10.747], [0.529, 8.757, 7.252], [4.205, 6.786, 10.511], [0.458, 9.596, 8.624], [3.5, 6.407, 6.204], [2.735, 2.735, 10.963], [6.832, 5.11, 6.495], [0.654, 3.058, 7.676], [5.507, 4.121, 6.363], [6.791, 10.379, 9.485], [9.361, 8.631, 10.954], [7.767, 5.659, 8.856], [6.113, 8.684, 7.637], [2.823, 1.186, 11.464], [5.281, 3.818, 9.478], [8.1, 5.75, 10.456], [4.323, 5.068, 5.748], [2.429, 9.343, 12.095], [1.765, 8.328, 11.002], [0.307, 0.645, 12.167], [5.189, 3.599, 7.871], [0.377, 2.116, 8.938], [5.562, 2.706, 5.491], [2.659, 3.78, 12.164], [8.28, 10.356, 7.221], [4.946, 7.162, 11.899], [6.818, 10.139, 7.904], [4.544, 0.043, 5.101], [1.878, 0.357, 12.534], [6.527, 7.794, 15.178], [4.743, 5.349, 9.922], [9.636, 9.289, 9.501], [5.759, 1.071, 5.654], [3.595, 9.379, 7.252], [5.235, 5.062, 13.451], [6.749, 3.225, 10.0], [9.48, 6.137, 6.874], [0.029, 3.028, 15.766], [8.721, 3.647, 7.225], [3.735, 7.748, 5.242], [1.708, 9.108, 9.571], [0.486, 8.895, 5.618], [9.342, 2.193, 9.441], [8.541, 7.264, 10.749], [1.92, 6.02, 6.422], [4.563, 8.34, 8.056], [8.371, 1.917, 11.751], [1.916, 9.595, 5.173], [4.179, 2.814, 10.162], [0.292, 7.362, 5.048], [6.024, 6.228, 12.698], [9.18, 0.703, 12.534], [8.717, 0.44, 5.749], [3.476, 9.358, 5.623], [0.119, 4.393, 5.466], [10.071, 3.192, 6.46], [8.329, 2.92, 10.48], [9.642, 1.796, 5.748], [0.574, 0.648, 8.248], [2.606, 6.934, 10.812], [5.318, 0.494, 13.007], [9.82, 9.56, 15.897], [8.234, 5.179, 7.362], [8.672, 9.727, 11.941], [5.866, 0.78, 7.251], [6.637, 5.736, 22.456], [8.551, 1.476, 17.442], [4.888, 6.85, 22.165], [4.68, 4.46, 19.644], [6.636, 4.364, 23.928], [5.154, 3.071, 16.781], [1.39, 3.073, 23.556], [0.056, 8.121, 19.87], [3.139, 4.364, 23.927], [6.636, 5.087, 20.224], [8.389, 8.323, 23.552], [4.803, 8.102, 20.022], [1.391, 9.578, 21.969], [3.232, 5.752, 20.385], [8.554, 4.641, 19.719], [6.693, 0.823, 20.244], [3.137, 5.736, 22.453], [3.138, 9.614, 23.928], [10.138, 0.49, 22.452], [10.138, 4.366, 23.929], [3.138, 1.923, 23.983], [6.638, 7.173, 23.981], [1.37, 6.396, 19.67], [1.39, 4.328, 21.972], [6.798, 6.126, 17.42], [7.818, 7.474, 16.181], [8.258, 6.87, 18.751], [6.621, 7.981, 20.723], [1.161, 9.48, 17.797], [8.386, 4.328, 21.973], [8.389, 3.072, 23.556], [3.96, 4.483, 17.721], [10.138, 1.925, 23.98], [3.137, 7.172, 23.978], [4.888, 1.601, 22.165], [10.138, 7.176, 23.98], [6.498, 4.517, 16.243], [4.939, 9.617, 18.867], [3.728, 2.959, 15.224], [8.387, 9.578, 21.968], [2.547, 5.625, 15.076], [10.341, 0.504, 20.314], [6.92, 5.554, 11.542], [3.462, 2.85, 20.001], [8.388, 6.852, 22.164], [6.459, 1.827, 15.719], [5.816, 2.903, 18.757], [4.73, 1.118, 19.293], [10.043, 5.751, 20.427], [1.29, 4.405, 19.135], [1.41, 9.699, 19.707], [6.638, 0.487, 22.455], [8.458, 4.631, 17.738], [3.106, 9.514, 15.774], [10.138, 9.616, 23.922], [1.389, 8.323, 23.552], [4.888, 9.574, 21.971], [1.39, 1.604, 22.165], [8.524, 1.092, 19.374], [1.395, 2.614, 19.912], [4.889, 4.326, 21.97], [6.639, 1.923, 23.981], [6.639, 9.614, 23.927], [4.889, 8.32, 23.554], [1.389, 1.877, 18.159], [8.388, 1.604, 22.164], [3.138, 0.487, 22.456], [3.461, 4.403, 13.921], [1.388, 6.853, 22.163], [8.446, 8.24, 20.187], [10.137, 5.738, 22.456], [4.889, 3.072, 23.554], [8.904, 0.942, 14.083], [9.483, 2.874, 19.81], [1.012, 0.604, 16.09], [1.427, 2.691, 10.022], [1.601, 4.2, 16.834], [7.901, 0.056, 15.795], [5.132, 0.076, 11.038], [0.275, 8.065, 11.54], [6.19, 9.36, 15.177], [1.131, 6.612, 17.677], [4.28, 1.292, 17.37], [5.214, 6.681, 18.632], [9.887, 8.107, 17.42], [8.529, 9.596, 18.744], [6.838, 7.194, 13.696], [4.48, 0.507, 14.975], [2.7, 8.088, 19.652], [3.267, 7.712, 16.83], [2.955, 0.427, 20.308], [8.396, 3.201, 16.088]]}, "structure_after_r2SCAN": {"cell_angstrom": [10.5, 10.5, 29.0], "elements": "O O Si O O O O O O Si Si Si Si O O Si O Si O O O Si Si O O Si O O Si O O O O Si O Si Si O O Si O O O O O O O O Si O O O Si O O O O Si Si Si Si O Si Si O O O O O Si O O Hf O O Hf O Hf Hf O O O Hf Hf O O Hf O Hf O Hf O O O Hf O Hf O O O O O Hf O O O O O O O O O O O O O O O O Hf O O Hf Hf O O O Hf O O Hf Hf O O O Hf O O Hf Hf O Hf Hf Hf O O La O La Sm La O O O O O Sm O O Sm O La O Sm", "tags": "11001001010010001110111011101010100111100110100101100101011000010011101021212121212121112222221211111221222211121111211111121122221122221221212211111111111111111111", "positions_angstrom": [[2.332, 0.493, 14.027], [4.556, 8.15, 9.686], [0.344, 5.976, 5.945], [9.718, 9.804, 5.133], [5.467, 6.353, 16.034], [4.152, 6.838, 7.631], [7.251, 0.693, 5.017], [8.988, 4.324, 10.756], [0.529, 8.757, 7.252], [4.212, 6.709, 10.501], [0.458, 9.596, 8.624], [3.5, 6.407, 6.204], [2.722, 2.643, 10.989], [6.832, 5.11, 6.495], [0.654, 3.058, 7.676], [5.507, 4.121, 6.363], [6.829, 10.369, 9.476], [9.376, 8.537, 10.931], [7.785, 5.617, 8.854], [6.113, 8.684, 7.637], [2.823, 1.096, 11.488], [5.274, 3.75, 9.489], [8.107, 5.667, 10.452], [4.323, 5.068, 5.748], [2.464, 9.221, 12.043], [1.779, 8.246, 10.942], [0.341, 0.526, 12.18], [5.189, 3.599, 7.871], [0.368, 2.109, 8.94], [5.562, 2.706, 5.491], [2.639, 3.622, 12.237], [8.28, 10.356, 7.221], [4.909, 6.975, 11.934], [6.818, 10.139, 7.904], [4.544, 0.043, 5.101], [1.906, 0.211, 12.544], [6.548, 7.23, 15.244], [4.734, 5.282, 9.888], [9.642, 9.229, 9.487], [5.759, 1.071, 5.654], [3.595, 9.379, 7.252], [5.227, 4.723, 13.32], [6.742, 3.124, 10.004], [9.48, 6.137, 6.874], [0.296, 2.378, 15.842], [8.721, 3.647, 7.225], [3.735, 7.748, 5.242], [1.717, 9.089, 9.544], [0.486, 8.895, 5.618], [9.33, 2.149, 9.424], [8.534, 7.18, 10.761], [1.92, 6.02, 6.422], [4.563, 8.34, 8.056], [8.44, 1.824, 11.779], [1.916, 9.595, 5.173], [4.152, 2.755, 10.159], [0.292, 7.362, 5.048], [5.976, 5.958, 12.655], [9.216, 0.568, 12.556], [8.717, 0.44, 5.749], [3.476, 9.358, 5.623], [0.119, 4.393, 5.466], [10.071, 3.192, 6.46], [8.325, 2.83, 10.504], [9.642, 1.796, 5.748], [0.574, 0.648, 8.248], [2.605, 6.858, 10.706], [5.459, 0.121, 12.932], [10.034, 8.951, 15.833], [8.234, 5.179, 7.362], [8.704, 9.615, 11.937], [5.866, 0.78, 7.251], [6.804, 4.98, 22.502], [8.706, 0.811, 17.477], [5.056, 6.094, 22.211], [4.86, 3.749, 19.729], [6.803, 3.607, 23.974], [5.323, 2.454, 16.843], [1.557, 2.317, 23.602], [0.225, 7.412, 19.918], [3.306, 3.608, 23.973], [6.807, 4.387, 20.3], [8.556, 7.567, 23.598], [4.976, 7.426, 20.073], [1.558, 8.822, 22.016], [3.396, 5.019, 20.446], [8.706, 3.928, 19.744], [6.85, 0.104, 20.27], [3.304, 4.98, 22.5], [3.305, 8.857, 23.974], [10.305, -0.266, 22.498], [10.305, 3.61, 23.975], [3.306, 1.167, 24.029], [6.806, 6.417, 24.027], [1.537, 5.686, 19.746], [1.557, 3.571, 22.018], [6.926, 5.511, 17.452], [7.877, 6.946, 16.195], [8.388, 6.215, 18.763], [6.79, 7.283, 20.777], [1.389, 8.754, 17.833], [8.554, 3.572, 22.02], [8.556, 2.316, 23.602], [4.122, 3.81, 17.826], [10.306, 1.168, 24.026], [3.304, 6.416, 24.025], [5.056, 0.845, 22.212], [10.306, 6.42, 24.026], [6.608, 3.922, 16.266], [5.066, 8.917, 18.868], [3.914, 2.504, 15.258], [8.554, 8.821, 22.014], [2.675, 5.159, 15.19], [10.502, -0.212, 20.363], [6.876, 5.422, 11.444], [3.64, 2.118, 20.062], [8.555, 6.096, 22.211], [6.575, 1.219, 15.764], [5.998, 2.21, 18.805], [4.875, 0.432, 19.313], [10.182, 5.042, 20.463], [1.446, 3.689, 19.228], [1.575, 8.99, 19.758], [6.805, -0.269, 22.502], [8.586, 3.995, 17.766], [3.132, 8.927, 15.689], [10.305, 8.86, 23.968], [1.556, 7.567, 23.598], [5.055, 8.818, 22.017], [1.557, 0.848, 22.211], [8.682, 0.392, 19.403], [1.562, 1.903, 20.011], [5.056, 3.569, 22.016], [6.806, 1.167, 24.028], [6.806, 8.858, 23.973], [5.056, 7.564, 23.601], [1.55, 1.145, 18.278], [8.555, 0.848, 22.211], [3.305, -0.269, 22.502], [3.562, 3.982, 14.008], [1.555, 6.097, 22.21], [8.613, 7.535, 20.226], [10.304, 4.982, 22.502], [5.056, 2.316, 23.6], [8.942, 0.708, 14.117], [9.615, 2.164, 19.851], [1.194, -0.014, 16.175], [1.421, 2.641, 10.035], [1.828, 3.554, 16.941], [8.039, -0.604, 15.793], [5.113, 0.0, 10.973], [0.295, 7.956, 11.477], [6.17, 8.782, 15.242], [1.335, 5.901, 17.757], [4.379, 0.677, 17.402], [5.386, 6.001, 18.699], [10.054, 7.397, 17.398], [8.719, 8.906, 18.783], [6.87, 6.757, 13.72], [4.556, -0.005, 14.955], [2.866, 7.374, 19.729], [3.345, 7.175, 16.892], [3.134, -0.31, 20.362], [8.579, 2.566, 16.002]]}, "notes_on_the_results": {"known_limit": "Where our DFT code holds a lanthanide's 4f shell in the core, it uses pslibrary's PAW files with an added f projector. That projector was set by agreement with VASP, so a repeat in VASP isn't wholly independent. "}, "run_times": ["melt and quench of 2 cells with the learned potential PET-MAD, 64 runs (164 atoms): 2,513 to 6,662 s each on 4 vCPUs (AMD EPYC, Intel Xeon).", "r²SCAN relaxation in our DFT code, 128 runs (164 atoms): 166 to 1,082 s each on 16 vCPUs (AMD EPYC, Intel Xeon).", "HSE06 single point in our DFT code, 4 runs (164 atoms): 564 to 1,004 s each on 16 vCPUs (AMD EPYC, Intel Xeon)."]}